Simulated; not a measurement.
{"formula": "LaInO3", "space_group": "P6_3cm", "property": "Raman spectrum", "method": {"name": "harmonic modes at Γ, from force constants, Born charges and Raman tensors by perturbation theory in r²SCAN, with Placzek's formula for a powder's areas at 532 nm and 300 K, off resonance", "program": "The DFT code, with our own scripts for the modes, their symmetries and their areas", "known_error": "In our tests on 40 insulators, half of 110 measured Raman lines were met within 1.4%, and nine in ten within 7%; the line of largest area was the one that is measured strongest in 8 of 10 crystals (whose spectra we took from memory), and no efficiency was set against a measured one."}, "notes": ["Strongest means of largest area. Widths aren't calculated, and a narrow line may stand taller.", "Only a few kinds of bond are examined in naming a mode's motion, so it may also stretch others.", "Polar modes are given at their transverse frequencies, with only the Raman area that is scattered within about 15 cm⁻¹ of those. Their longitudinal and oblique waves scatter at other frequencies, and are left out of the lines, the total and the shares.", "Stability away from Γ wasn't calculated.", "The remaining notes are on the crystal's structure and ground state.", "The gap in r²SCAN is typically 20 to 30% too narrow, by our tests."], "caution": "Some of these results are doubtful; see the notes after them.", "structure": {"cell": {"a": 6.61, "c": 12.437}, "sites": [["La", "2a", 0, 0, 0], ["La", "4b", "1/3", "2/3", 0.0302], ["In", "6c", 0.3337, 0, 0.2682], ["O", "2a", 0, 0, 0.2886], ["O", "4b", "1/3", "2/3", 0.2524], ["O", "6c", 0.3136, 0, 0.1012], ["O", "6c", 0.3531, 0, 0.4347]], "relaxed_in": "r²SCAN", "starting_structure": "a calculated one from the Alexandria database"}, "values": {"lines_allowed_by_symmetry": 38, "strongest_line_cm-1": 584, "strongest_line_percent_of_area": 27, "strongest_line_efficiency_1e-9_per_cm_per_sr": 160, "total_efficiency_1e-9_per_cm_per_sr": 580, "lines": [{"frequency_cm-1": 69, "symmetry": "E2", "area_percent_of_strongest": 4, "kinetic_energy_and_motion": "La 82%"}, {"frequency_cm-1": 77, "symmetry": "E2", "area_percent_of_strongest": 39, "kinetic_energy_and_motion": "In 85%"}, {"frequency_cm-1": 93, "symmetry": "A1", "area_percent_of_strongest": 15, "kinetic_energy_and_motion": "La 90%"}, {"frequency_cm-1": 98, "symmetry": "E1", "area_percent_of_strongest": "<1", "kinetic_energy_and_motion": "In 53%, La 42%"}, {"frequency_cm-1": 134, "symmetry": "E2", "area_percent_of_strongest": "<1", "kinetic_energy_and_motion": "In 90%"}, {"frequency_cm-1": 135, "symmetry": "E1", "area_percent_of_strongest": "<1", "kinetic_energy_and_motion": "In 91%"}, {"frequency_cm-1": 145, "symmetry": "E2", "area_percent_of_strongest": "<1", "kinetic_energy_and_motion": "In 50%, La 44%"}, {"frequency_cm-1": 145, "symmetry": "E1", "area_percent_of_strongest": "<1", "kinetic_energy_and_motion": "In 50%, La 43%"}, {"frequency_cm-1": 165, "symmetry": "A1", "area_percent_of_strongest": 1, "kinetic_energy_and_motion": "In 36%, La 36%, O 28%"}, {"frequency_cm-1": 178, "symmetry": "E1", "area_percent_of_strongest": "<1", "kinetic_energy_and_motion": "La 92%"}, {"frequency_cm-1": 179, "symmetry": "E2", "area_percent_of_strongest": "<1", "kinetic_energy_and_motion": "La 91%"}, {"frequency_cm-1": 183, "symmetry": "A1", "area_percent_of_strongest": 1, "kinetic_energy_and_motion": "In 76%"}, {"frequency_cm-1": 208, "symmetry": "E2", "area_percent_of_strongest": "<1", "kinetic_energy_and_motion": "La 56%, In 39%"}, {"frequency_cm-1": 209, "symmetry": "E1", "area_percent_of_strongest": "<1", "kinetic_energy_and_motion": "La 56%, In 38%"}, {"frequency_cm-1": 215, "symmetry": "A1", "area_percent_of_strongest": 10, "kinetic_energy_and_motion": "O 85%"}, {"frequency_cm-1": 277, "symmetry": "E1", "area_percent_of_strongest": 3, "kinetic_energy_and_motion": "O 85%"}, {"frequency_cm-1": 282, "symmetry": "E2", "area_percent_of_strongest": "<1", "kinetic_energy_and_motion": "O 89%"}, {"frequency_cm-1": 287, "symmetry": "E1", "area_percent_of_strongest": 9, "kinetic_energy_and_motion": "O 95%"}, {"frequency_cm-1": 289, "symmetry": "E2", "area_percent_of_strongest": "<1", "kinetic_energy_and_motion": "O 96%"}, {"frequency_cm-1": 307, "symmetry": "A1", "area_percent_of_strongest": "<1", "kinetic_energy_and_motion": "O 61%, In 33%"}, {"frequency_cm-1": 322, "symmetry": "E2", "area_percent_of_strongest": 32, "kinetic_energy_and_motion": "O 97%"}, {"frequency_cm-1": 330, "symmetry": "E1", "area_percent_of_strongest": 6, "kinetic_energy_and_motion": "O 99%"}, {"frequency_cm-1": 332, "symmetry": "E2", "area_percent_of_strongest": 6, "kinetic_energy_and_motion": "O 98%"}, {"frequency_cm-1": 334, "symmetry": "E1", "area_percent_of_strongest": 73, "kinetic_energy_and_motion": "O 99%"}, {"frequency_cm-1": 339, "symmetry": "E2", "area_percent_of_strongest": 2, "kinetic_energy_and_motion": "O 98%; stretches In–O"}, {"frequency_cm-1": 344, "symmetry": "E1", "area_percent_of_strongest": 44, "kinetic_energy_and_motion": "O 98%; stretches In–O"}, {"frequency_cm-1": 344, "symmetry": "A1", "area_percent_of_strongest": 5, "kinetic_energy_and_motion": "O 98%"}, {"frequency_cm-1": 393, "symmetry": "E1", "area_percent_of_strongest": "<1", "kinetic_energy_and_motion": "O 94%; stretches In–O"}, {"frequency_cm-1": 398, "symmetry": "E2", "area_percent_of_strongest": 9, "kinetic_energy_and_motion": "O 95%; stretches In–O"}, {"frequency_cm-1": 431, "symmetry": "E1", "area_percent_of_strongest": "<1", "kinetic_energy_and_motion": "O 99%; stretches In–O"}, {"frequency_cm-1": 432, "symmetry": "E2", "area_percent_of_strongest": "<1", "kinetic_energy_and_motion": "O 99%; stretches In–O"}, {"frequency_cm-1": 446, "symmetry": "A1", "area_percent_of_strongest": "<1", "kinetic_energy_and_motion": "O 97%"}, {"frequency_cm-1": 521, "symmetry": "A1", "area_percent_of_strongest": "<1", "kinetic_energy_and_motion": "O 93%; stretches In–O"}, {"frequency_cm-1": 521, "symmetry": "E1", "area_percent_of_strongest": "<1", "kinetic_energy_and_motion": "O 89%; stretches In–O"}, {"frequency_cm-1": 521, "symmetry": "E2", "area_percent_of_strongest": 1, "kinetic_energy_and_motion": "O 89%; stretches In–O"}, {"frequency_cm-1": 546, "symmetry": "E2", "area_percent_of_strongest": "<1", "kinetic_energy_and_motion": "O 100%; stretches In–O"}, {"frequency_cm-1": 546, "symmetry": "E1", "area_percent_of_strongest": "<1", "kinetic_energy_and_motion": "O 100%; stretches In–O"}, {"frequency_cm-1": 584, "symmetry": "A1", "area_percent_of_strongest": 100, "kinetic_energy_and_motion": "O 100%; stretches In–O"}], "optical_modes_by_where_symmetry_allows_them": {"Raman": "15E2", "Raman and infrared": "9A1 + 14E1", "neither Raman nor infrared": "5A2 + 5B1 + 10B2"}, "mean_electronic_permittivity": 4.18}, "ground_state": {"method": "r²SCAN", "program": "dft", "energy_above_hull_meV_per_atom": 25, "magnetic_order": "none"}, "notes_on_the_results": {"notes": ["The line at 334 cm⁻¹ is 73% as strong as the strongest, so the calculation's error could make them change places.", "In the vibration at 584 cm⁻¹, with the largest move of an atom taken as 0.1 Å, the first-order changes of length include 0.00 to +0.10 Å for In–O (2.07 to 2.22 Å long, and changing most at 2.07) and −0.05 to −0.01 Å for La–O (2.43 to 2.76 Å long, and changing most at 2.43).", "For the three strongest lines, the sites with at least 15% of the kinetic energy are: O4 (52%) and O3 (47%) in the A1 line at 584 cm⁻¹; O3 (51%), O4 (31%) and O2 (16%) in the E1 line at 334 cm⁻¹; O2 (34%), O3 (29%) and O4 (26%) in the E1 line at 344 cm⁻¹. An element's sites are numbered in the structure's order.", "With a least direct gap of only 2.88 eV in r²SCAN, the Raman strengths are rough, and in our test a gap of 1.2 eV gave ZnO the wrong strongest line. They grow fast as a gap narrows, so any error in the gap shows in them, and a laser of 2.33 eV that is near the real gap, or above it, gives other strengths, by resonance.", "The remaining notes are on the crystal's structure and ground state.", "The crystal lies 25 meV per atom above another structure of this formula, a measured one (COD 2013696) in space group Pnma."]}, "run_times": {"this_property": ["r²SCAN DFPT Γ-point phonons, permittivity and Born charges with their ground state (30 atoms, 48 k-points, further k-points of its own for the field's response): 2.9 min on 16 vCPUs (AMD EPYC).", "r²SCAN DFPT Raman tensors and χ⁽²⁾ with their ground state (30 atoms, 32 k-points, further k-points of its own for the field's response): 2.3 min on 16 vCPUs (AMD EPYC).", "Together these used 83 vCPU-minutes."]}}